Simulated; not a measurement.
{"formula": "La2Zr2O5Se2", "space_group": "I4/mmm", "property": "elastic stiffness", "method": {"name": "r²SCAN, from the stresses under strains of about 1% with the atoms relaxed, at 0 K", "program": "dft", "known_error": "In our tests of r²SCAN on semiconductors and insulators without moments, the bulk modulus was typically 6% from the measured one (167 crystals), and the shear modulus 4%, mostly too high (57)."}, "notes": ["The constants are the independent ones, in Voigt's notation, with x along a and y in the plane of a and b.", "The first three moduli are a polycrystal's, as Hill's means of Reuss's and Voigt's bounds, and they give the sound speeds and the Debye temperature. The hydrostatic bulk modulus is a single crystal's, in the limit of zero pressure. The minimum conductivity is Cahill's estimate of what vibrations alone would carry in the same solid fully disordered, at high temperature, and isn't the crystal's.", "An elastically stable crystal can still have unstable vibrations.", "The remaining notes are on the crystal's structure and ground state.", "The gap in r²SCAN is typically 20 to 30% too narrow, by our tests."], "values": {"bulk_modulus_GPa": 112, "shear_modulus_GPa": 50.6, "young_modulus_GPa": 132, "poisson_ratio": 0.3, "elastically_stable": true, "elastic_constants_GPa": {"C11": 215, "C12": 72.1, "C13": 76.4, "C33": 142, "C44": 34.3, "C66": 87.9}, "density_g_per_cm3": 5.6, "hydrostatic_bulk_modulus_GPa": 110, "bulk_modulus_bounds_GPa": [110, 114], "shear_modulus_bounds_GPa": [46.7, 54.4], "universal_anisotropy_index": 0.87, "bulk_over_shear_modulus": 2.21, "young_moduli_along_x_y_z_GPa": [168, 168, 101], "linear_compressibilities_along_x_y_z_per_TPa": [2.25, 2.25, 4.62], "longitudinal_sound_speed_km_per_s": 5.65, "transverse_sound_speed_km_per_s": 3.0, "mean_sound_speed_km_per_s": 3.36, "debye_temperature_K": 376, "minimum_lattice_thermal_conductivity_W_per_m_K": 0.92}, "structure": {"cell": {"a": 4.078, "c": 24.887}, "sites": [["La", "4e", 0, 0, 0.3352], ["Zr", "4e", 0, 0, 0.0783], ["O", "2a", 0, 0, 0], ["O", "8g", 0, 0.5, 0.0995], ["Se", "4e", 0, 0, 0.2041]], "relaxed_in": "r²SCAN", "starting_structure": "a calculated one from the Alexandria database"}, "ground_state": {"method": "r²SCAN", "program": "dft", "energy_above_hull_meV_per_atom": 15, "magnetic_order": "none"}, "run_times": {"this_property": ["r²SCAN relaxation in a fixed cell for the elastic constants, 2 runs (11 atoms, 100 k-points, 6 steps): 17 to 18 s each on 16 vCPUs (AMD EPYC).", "r²SCAN relaxation in a fixed cell for the elastic constants, 3 runs (11 atoms, 100 k-points): from 12 s (1 step) to 45 s (5 steps) on 4 vCPUs (AMD EPYC), summing to 90 s.", "Together these used 15 vCPU-minutes."]}}